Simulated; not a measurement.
{"formula": "Li2RuF6", "space_group": "P4_2/mnm", "property": "dielectric response", "method": {"name": "r²SCAN finite displacements for the vibrations and the Born charges, by forces and Berry phases, and HSE06 perturbation theory for the electronic permittivity, at 0 K, in its magnetic order and averaged over that order's domains", "program": "dft", "known_error": "In our tests of this method on magnetic insulators in which HSE06 gave a value, most of them with a U, the electronic permittivity was typically 5% from the measured one (12 crystals, whose mean errors reached 10%), and the static one typically 7% (15, many measured at room temperature, whose mean errors reached 21%), but no tested crystal had a moment on a 4d or 5d metal."}, "notes": ["Perturbation theory here doesn't take r²SCAN with spin, so the electronic permittivity is HSE06's, on the same structure.", "The indices and the reflectance, at normal incidence, hold well below the gap and above the vibrations, and the polarisability is by Clausius and Mossotti's relation. A single permittivity is a mean over directions, and the single index and the reflectance follow from the mean electronic permittivity. The principal indices are listed lowest first, and the birefringence is their spread.", "Tensors have x along a and y in the plane of a and b, and a Born tensor is that of the atom at its site's listed position, with a row for each direction of the field. An element's sites are numbered in the structure's order.", "The listed frequencies are harmonic, at Γ and transverse, with each degenerate set given once. Stability away from Γ wasn't calculated.", "The remaining notes are on the crystal's structure and ground state.", "r²SCAN can choose the wrong magnetic order, or give one to a crystal that really has none."], "caution": "Some of these results are doubtful; see the notes after them.", "structure": {"cell": {"a": 4.601, "c": 9.136}, "sites": [["Li", "4e", 0, 0, 0.3317], ["Ru", "2a", 0, 0, 0], ["F", "4f", 0.2907, 0.2907, 0], ["F", "8j", 0.3039, 0.3039, 0.3392]], "relaxed_in": "r²SCAN", "starting_structure": "a calculated one from the Materials Project"}, "values": {"static_permittivity": 6.51, "electronic_permittivity": 2.45, "ionic_permittivity": 4.05, "refractive_index": 1.57, "principal_refractive_indices": [1.554, 1.554, 1.591], "birefringence": 0.037, "reflectance_below_the_gap": 0.049, "electronic_polarisability_Å3_per_formula_unit": 7.53, "static_permittivity_tensor": [[6.75, 0, 0], [0, 6.75, 0], [0, 0, 6.02]], "electronic_permittivity_tensor": [[2.41, 0, 0], [0, 2.41, 0], [0, 0, 2.53]], "born_charges_e": [{"site": "Li", "mean": 1.21, "tensor": [[1.19, 0.08, 0], [0.08, 1.19, 0], [0, 0, 1.24]]}, {"site": "Ru", "mean": 3.81, "tensor": [[3.74, 0.5, 0], [0.5, 3.74, 0], [0, 0, 3.93]]}, {"site": "F1", "mean": -1.06, "tensor": [[-1.32, -0.78, 0], [-0.78, -1.32, 0], [0, 0, -0.56]]}, {"site": "F2", "mean": -1.02, "tensor": [[-0.88, -0.29, -0.44], [-0.29, -0.88, -0.44], [-0.43, -0.43, -1.32]]}], "infrared_active_frequencies_cm-1": [87, 233, 245, 261, 288, 299, 344, 357, 369, 543, 552, 578], "permittivity_that_each_adds": [0.05, 0.65, 0.61, 0.27, 0.01, 0.17, 0.69, 0.61, 0.22, 0.24, 0.49, 0.04], "other_optical_frequencies_cm-1": [61, 112, 121, 143, 179, 195, 228, 232, 236, 252, 255, 277, 277, 282, 344, 347, 355, 381, 458, 533, 538, 565, 612, 614, 643], "highest_polar_longitudinal_frequency_cm-1": 674}, "ground_state": {"method": "r²SCAN", "program": "dft", "energy_above_hull_meV_per_atom": 0, "magnetic_order": "antiferromagnetic"}, "notes_on_the_results": {"notes": ["Of the 4.05 that the ions add to the mean permittivity, 0.69 comes from the vibration at 344 cm⁻¹ (kinetic energy 82% Li and 14% F), 0.65 from that at 233 cm⁻¹ (63% F, 23% Li and 14% Ru) and 0.61 from that at 357 cm⁻¹ (82% Li and 18% F). The polar vibrations' mean frequency, weighted by what each adds and taken over inverse squares, is 305 cm⁻¹. That leaves out those under 233 cm⁻¹, which together add only 0.05.", "The lowest optical vibration's kinetic energy is 100% F, and the highest one's 64% F and 32% Ru.", "Where the gap without exact exchange is narrow or closed, as it is here, HSE06's electronic permittivity can be far off.", "The structure's symmetry forbids piezoelectricity.", "For comparison, the crystal was relaxed again and calculated wholly in PBEsol, with a U of 3.5 eV on Ru. Its volume there is 1.5% larger. Its gap on the k-mesh is then 1.93 eV. That gives a mean electronic permittivity of 2.64 and a static one of 7.12, with the lowest vibration at 64 cm⁻¹. That relaxation, and any run in PBEsol with phonons or Berry phases, count in this record's times, but not in its values.", "The remaining notes are on the crystal's structure and ground state.", "Without a U, the gap in r²SCAN of a compound with moments on an open d shell can be several times too narrow.", "The ground state leaves out spin–orbit coupling, which is strong on Ru, and can change or remove the moments, and with them the order and any gap."]}, "run_times": {"this_property": ["r²SCAN finite-difference Γ-point phonons with their ground state (36 atoms, 64 k-points, spin-polarised): 14 min on 16 vCPUs (Intel Xeon).", "r²SCAN single point with Berry-phase polarisation, 25 runs (36 atoms, 144 k-points, spin-polarised): 19 s to 3.8 min each on 16 vCPUs (Intel Xeon), summing to 40 min.", "HSE06 single point (36 atoms, 36 k-points, spin-polarised): 2.0 min on 16 vCPUs (Intel Xeon).", "HSE06 DFPT permittivity and Born charges with their ground state (36 atoms, 36 k-points, further k-points of its own for the field's response, spin-polarised): 8.4 min on 32 vCPUs (Intel Xeon).", "PBEsol+U single point, 2 runs (36 atoms, 36 k-points, spin-polarised): 18 s each on 4 vCPUs (AMD EPYC).", "PBEsol+U single point (36 atoms, 96 k-points, spin-polarised): 15 s on 16 vCPUs (AMD EPYC).", "PBEsol+U search for the lowest filling of the orbitals (36 atoms, 8 k-points, spin-polarised, light settings): 65 s on 4 vCPUs (AMD EPYC).", "PBEsol+U relaxation (36 atoms, 36 k-points, spin-polarised, 6 steps): 17 s on 16 vCPUs (AMD EPYC).", "PBEsol+U single point with band energies, 2 runs (36 atoms, 96 k-points, spin-polarised): 15 s (bands at 16 k-points) and 30 s (bands at 67 k-points) on 16 vCPUs (AMD EPYC).", "PBEsol+U DFPT Γ-point phonons, permittivity and Born charges with their ground state (36 atoms, 36 k-points, further k-points of its own for the field's response, spin-polarised): 4.8 min on 16 vCPUs (Intel Xeon).", "Together these used 21 vCPU-hours."]}}